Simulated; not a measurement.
{"formula": "Ac2NiSnO6", "space_group": "P2_1/c", "property": "refractive index and optical absorption", "method": {"name": "r²SCAN+U by independent particles, moved to HSE06's gap, without excitons, local fields, phonons or spin–orbit coupling", "program": "dft", "known_error": "We have no test on magnets, and in our tests on 54 other crystals with direct gaps over 1.2 eV, it missed the refractive index measured below the gap by 3% on average."}, "notes": ["In a magnet one shift for all transitions is crude, and those within an ion's own shell, which colour many such crystals, are missing.", "The onsets share the error of HSE06's gap. In our tests on 44 magnetic insulators of 3d metals, HSE06 missed the measured gap, mostly an edge of absorption, by 0.7 eV on average, and was usually too wide.", "The remaining notes are on the crystal's structure and ground state.", "In our tests on oxides of divalent Mn or Ni, the gap in r²SCAN with a U was mostly too narrow, by up to 1.8 eV.", "r²SCAN+U can choose the wrong magnetic order, or give one to a crystal that really has none."], "values": {"refractive_index_at_long_wavelengths": 2.05, "electronic_permittivity": 4.22, "refractive_index_at_589_nm": 2.09, "refractive_index_at_589_nm_by_polarisation": {"nearly perpendicular to the ab plane": 2.09, "nearly perpendicular to the ac plane": 2.09, "at 8° from a": 2.1}, "birefringence_at_long_wavelengths": 0.017, "birefringence_at_589_nm": 0.019, "abbe_number": 39, "onset_of_direct_absorption_at_1_per_μm_eV": 4.81, "onset_above_band_gap_eV": 0.47, "onset_of_direct_absorption_at_10_per_μm_eV": 5.33, "direct_absorption_at_589_nm_per_μm": 0, "efficiency_of_an_ideal_solar_cell_0.5_μm_thick_by_direct_absorption_percent": 0.0}, "structure": {"cell": {"a": 5.771, "b": 5.753, "c": 9.963, "beta": 125.31}, "sites": [["Ni", "2a", 0, 0, 0], ["Ac", "4e", 0.2434, 0.0255, 0.7494], ["Sn", "2d", 0.5, 0, 0.5], ["O", "4e", 0.1855, 0.2202, 0.4615], ["O", "4e", 0.2417, 0.7229, 0.461], ["O", "4e", 0.3237, 0.0131, 0.252]], "relaxed_in": "r²SCAN+U (U = 2.4 eV on Ni)", "starting_structure": "a calculated one from the Alexandria database"}, "ground_state": {"method": "r²SCAN+U", "program": "dft", "energy_above_hull_meV_per_atom": 0, "magnetic_order": "antiferromagnetic"}, "notes_on_the_results": {"notes": ["Every transition is moved up by 0.82 eV, which makes the least direct gap 4.34 eV, as in HSE06. That is also its band gap.", "The transition across r²SCAN+U's least direct gap is forbidden or nearly so: its Kane energy 2|p|²/m is under 0.01 eV. The first transition at that point whose mean Kane energy is 1 eV or more lies 0.91 eV higher.", "Direct absorption that is under 1 per μm, but can still matter in a thick piece, begins at the least direct gap of 4.34 eV.", "Some polarisation reaches 1 per μm at 4.74 eV, and at 4.96 eV all of them do, a spread of 0.22 eV. The first polarisation lies at 39° from b and the last at 55° from c, 88° apart.", "Up to 11 eV, the mean ε₂, smoothed by 0.1 eV, has a peak of 6.6 at 8.9 eV."]}, "run_times": {"this_property": ["HSE06 single point with band energies (40 atoms, 8 k-points, bands at 2 k-points, spin-polarised): 63 s on 32 vCPUs (AMD EPYC).", "r²SCAN+U single point with independent-particle optics (40 atoms, 96 k-points, 233 empty bands, k·p interpolation between the k-points, spin-polarised): 1.9 h on 32 vCPUs (AMD EPYC).", "r²SCAN+U single point with independent-particle optics (40 atoms, 96 k-points, 1 k-point for the optics, 184 empty bands, spin-polarised): 4.7 min on 16 vCPUs (AMD EPYC).", "Together these used 61 vCPU-hours."]}}